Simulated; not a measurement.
{"formula": "PtSiS", "space_group": "Pca2_1", "property": "second-order optical susceptibility", "method": {"name": "r²SCAN perturbation theory to third order, for the electrons at low frequency with the ions held", "program": "The DFT code for the response for the crystal's structure, with our own scripts for the figures over directions", "known_error": "In our tests on CdTe, ZnGeP₂, GaAs and ZnO, whose gaps in r²SCAN are under 1.5 eV, the largest entries were 1.2, 1.2, 1.35 and 3.2 times those measured with infrared light (ZnO's by Zu et al., arXiv:2304.14532), and a smaller entry was far rougher."}, "notes": ["The response has local fields but no excitons, and keeps r²SCAN's own gap, which is about 1.8 eV on its k-mesh, though a mesh can miss the band edges.", "d is half of χ⁽²⁾, in Voigt's notation with x, y and z along a, b and c. Symmetry, and Kleinman's at low frequency, gives the entries that aren't listed, and all change sign in the inverted crystal.", "A powder's d is Kurtz and Perry's root mean square over orientations, which ignores phase matching. The largest d is a size, without its sign.", "The values leave out spin–orbit coupling.", "The remaining notes are on the crystal's structure and ground state.", "The gap in r²SCAN is typically 20 to 30% too narrow, by our tests."], "values": {"powder_d_pm_per_V": 3.23, "largest_d_with_pump_and_harmonic_polarised_alike_pm_per_V": 7.54, "light_polarised_for_that_d": "along c", "d_pm_per_V": {"d33": -7.54, "d31": 1.91, "d32": -0.43}, "refractive_indices_for_light_polarised": {"along a": 3.684, "along b": 3.687, "along c": 3.685}, "miller_ratio_pm_per_V": 0.002}, "structure": {"cell": {"a": 5.799, "b": 5.886, "c": 5.746}, "sites": [["Pt", "4a", 0.0119, 0.2383, 0], ["Si", "4a", 0.1074, 0.1322, 0.3893], ["S", "4a", 0.1112, 0.6408, 0.1032]], "relaxed_in": "r²SCAN", "starting_structure": "a calculated one from the Alexandria database"}, "ground_state": {"method": "r²SCAN", "program": "dft", "energy_above_hull_meV_per_atom": 0, "magnetic_order": "none"}, "notes_on_the_results": {"notes": ["Miller's ratio is the powder's d over the cube of the mean linear susceptibility. The run bounds its own numerical error at 0.01 pm/V in an entry of d, which leaves out the errors of the cutoff and the PAW data.", "The structure was relaxed with older ones."]}, "run_times": {"this_property": ["r²SCAN DFPT Raman tensors and χ⁽²⁾ with their ground state (12 atoms, 4×4×4 k-mesh, further k-points of its own for the field's response): 24 min on 16 vCPUs (Intel Xeon)."]}}